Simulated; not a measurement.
{"formula": "Fe2CoRh", "space_group": "P4/mmm", "property": "orbital make-up of the electronic states", "method": {"name": "r²SCAN, with Löwdin's projections of the states", "program": "our DFT code", "known_error": "In our tests on 61 crystals, our DFT code and VASP agreed within 0.05 eV on a centre and 1 point on a share nine times in ten, but another choice of orbitals often changes a share by 10 to 60% of itself, and typically moves a centre by 0.1 eV, or by 0.3 for an early metal's d and 0.7 for a metal's p."}, "notes": ["Our DFT code projects the states on free atoms' orbitals, made orthogonal by Löwdin's method, and our own script averages over energy, so counts and shares are approximate.", "A shell's centre is the mean energy of the middle 80% of its filled states, over all its element's atoms, and its marks are the means around their 10% and 90% points. Its count includes its share of the bonds, so a formally empty shell has one too.", "Energies are from the Fermi level, and states are counted down to −12 eV. A shell may have gaps between its marks, so its centre is a mean and needn't be a level. Weight in a distant band can pull a mark far out, and the centre too.", "Densities of states are of both spins, and are converged to about 5%, except beside narrow peaks and in dips. Those at the Fermi level are averaged over about 0.1 eV, so beside a steep edge they take in its tail.", "The rest of the states lies in shells that aren't named, such as most elements' outer s, or in no orbital, as between the atoms. Most metals' empty p shells aren't projected on, so their neighbours' counts and shares take in part of that weight.", "The remaining notes are on the crystal's structure and ground state.", "r²SCAN puts the magnetic metals Cr, Fe and Co too low in energy beside many of their compounds, so one that has been made can seem unstable, most of all where that element is among its competing phases.", "r²SCAN can give a metal moments that are too large, or that the real one lacks, and can choose the wrong order."], "caution": "The crystal's structure or ground state is in some doubt; see the notes after the results.", "structure": {"cell": {"a": 4.134, "c": 2.937}, "sites": [["Fe", "2e", 0, 0.5, 0.5], ["Co", "1a", 0, 0, 0], ["Rh", "1c", 0.5, 0.5, 0]], "relaxed_in": "r²SCAN", "starting_structure": "a calculated one from the Alexandria database"}, "values": {"filled_shells": {"Fe 3d": {"electrons_per_atom": 6.5, "centre_eV": -3.86, "lower_mark_eV": -5.8, "upper_mark_eV": -1.8}, "Co 3d": {"electrons_per_atom": 7.8, "centre_eV": -2.95, "lower_mark_eV": -5.0, "upper_mark_eV": -1.6}, "Rh 4d": {"electrons_per_atom": 8.4, "centre_eV": -3.61, "lower_mark_eV": -5.9, "upper_mark_eV": -1.8}}, "states_at_the_fermi_level_per_eV_per_atom": 0.63, "mean_states_per_eV_per_atom_in_ranges_from_the_fermi_level": {"−1.5 to 0 eV": 0.36, "−0.3 to 0 eV": 0.38, "0 to 0.3 eV": 0.97, "0 to 1.5 eV": 1.33}, "shares_at_the_fermi_level_percent": {"Fe 3d": 63, "Rh 4d": 12, "Co 3d": 9, "the rest": 16}, "states_at_the_fermi_level_per_eV_per_atom_of_its_element": {"Fe 3d": 0.8, "Co 3d": 0.22, "Rh 4d": 0.31}}, "ground_state": {"method": "r²SCAN", "program": "our DFT code", "energy_above_hull_meV_per_atom": 36, "magnetic_order": "ferromagnetic"}, "notes_on_the_results": {"notes": ["Within 1.5 eV of the Fermi level the density of states, per eV and atom and averaged over about 0.1 eV, is highest (1.91) at +1.20 eV. Within 1.5 eV of the Fermi level it is lowest (0.15) at −0.65 eV.", "The remaining notes are on the crystal's structure and ground state.", "The ground state leaves out spin–orbit coupling, which is strong on Rh, and can change or remove the moments, and with them the order and any gap."]}, "run_times": {"this_property": ["Our DFT code, r²SCAN single point with density of states (4 atoms, 972 k-points, 5,632-point k-mesh for the density of states, spin-polarised): 51 s on 4 vCPUs (Intel Xeon)."]}}